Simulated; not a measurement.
{"fragment": "WO2Cl2", "formula": "WO2Cl2", "covered_by": "O*, 15 in the cell, or 12.1 a nm²", "face": "tetragonal WSi₂(112)", "about": "Part of a network of reactions for the thermal atomic layer deposition of WSi2 on itself. The slab was cut from the crystal at rev-vdW-DF2's lattice (a = 3.226, c = 7.858 Å), and is 8.4 Å thick, with its lowest 57% of atoms held and Si outermost. In rev-vdW-DF2 it had the lowest surface energy of 19 endings of 9 low-index faces that aren't polar, each in its smallest cell, at chemical potentials midway between those of the film's equilibria with its two neighbouring solids. In rev-vdW-DF2's tests of this slab with Cl, CO and an adatom, a finer k-mesh than the energies' moved an energy of adsorption by up to 0.005 eV (0.3%), a wider cell (where the site was the same) by 0.04 eV (2.4%), and more held layers by 0.09 eV (5.5%), where the percentages are of those energies' mean size. Its outer atoms shift off their symmetric places, in patterns that lie within 0.02 eV a cell of one another. The film is taken to be this form of the crystal, though it may grow in another, or be amorphous.", "method": "Plane-wave PAW DFT in our DFT code. rev-vdW-DF2 made the structures and vibrations, from starts that learned potentials proposed, and r²SCAN+rVV10, optB88-vdW and RPBE are single points on those structures. optB88-vdW is close kin to rev-vdW-DF2, so their agreement shows little. RPBE has no dispersion, so it binds large fragments too weakly, to the slab and to each other. A star marks what is adsorbed. Energies are electronic, with no zero-point energy unless they say so. PET-MAD ran with D3 dispersion. The slab is W24Si60, with its lowest 48 atoms held, in a cell of 1.24 nm² by 27.5 Å, with a dipole correction. Its k-mesh is 2×2 shifted for structures and 3×3 for energies, which are extrapolated from a Gaussian smearing of 0.2 eV. Each energy had a search for lower electronic states. rev-vdW-DF2's also tested for a magnet, and the other methods have spin only where it found one. In a bond or a structure the slab's atoms are marked (s) and the layer's (l), and z is from the slab's highest atom under the layer alone. Atoms count as bonded within 1.22 times the sum of their covalent radii plus 0.1 Å, and hollows of different stacking aren't told apart. Wavenumbers are with the slab held still, so by the reduced mass the stretch of a bond to one of its atoms is too low, by up to about half where that atom is much the lighter. The layer is held still too, so the stretch of a heavy atom's bond to one of its light atoms can be several times too low. The layer's copies are spectators, and whatever the equation names is added to them. Every structure has that same count, which stay whole on the slab but are arranged anew, and its energy is taken against the layer alone, as its own search arranged it, which needn't be the lowest way. What is added can squeeze the spectators into the rest of a small cell, which can cost more than on a wide face at this coverage. Only a metal atom that is added, bare or in a complex, may bond to spectators, and not if one of its ligands is their like. Any other bond to one counts as another species, and so as another step. Whether such a layer would form, or last at a process's temperature, isn't tested here.", "the_layer_alone_in_rev-vdW-DF2": {"copies_by_their_bonds": {"O to 2 Si": 9, "O to 2 Si and 1 W": 6}, "copies_under_a_slab_atom": 3, "it_rebuilds_the_face": "It moves atoms of the slab by up to about 1.4 Å."}, "known_errors": ["Against 9 binding energies of H, O and small molecules on Ru, Rh and Ir, derived from measurements, the mean absolute error was 0.33 eV (29% of the mean size) in rev-vdW-DF2, 0.49 (43%) in r²SCAN+rVV10, 0.33 (29%) in optB88-vdW and 0.29 (25%) in RPBE. In rev-vdW-DF2, all of them were too strong. RPBE's error is mostly that of NH₃ and two alkanes, which it binds too weakly or not at all. In rev-vdW-DF2, 7 differences between them of over 0.2 eV (0.61 on average) were 25% off, and 100% had the right sign. So rev-vdW-DF2 missed our pass mark (0.2 eV and 25%, with differences under 50% off and 85% right in sign). Trends between faces are barely tested. No measured case had a halogen, a precursor or a large ligand, or was on Mo or a compound.", "In all 26 whole reactions that were checked against tabulated enthalpies (of metal halides, carbonyls and RuO₄), all four methods put the way from the gaseous precursor to the film too far uphill, by a mean 1.6 to 1.9 eV a molecule (47% to 57% of the mean size). Their spread doesn't show this error, and how it's shared among the steps is unknown.", "That check is of clean faces. Among spectators only two values were checked, water's binding among O on Ru and CO's barrier to burning among O on Rh (with 0.44 of a layer, against the measured 0.5), and the mean absolute error was 0.18 eV (20% of the mean size) in rev-vdW-DF2, 0.33 (37%) in r²SCAN+rVV10, 0.18 (21%) in optB88-vdW and 0.27 (30%) in RPBE. These are too few for a pass.", "A lower arrangement may exist. A fragment that is no step's reactant has seldom had such a start.", "Of 161 random states and tops on covered faces, a search twice as long from another seed found one lower by over 0.1 eV for 29 (18%), by 1.12 eV at most, and only a higher one for 25. It found one for 1 of the 2 that had none.", "In 14 random cases with no spin in the narrower cells, VASP's r²SCAN+rVV10 gave the saddles' heights over their two ends within 0.008 eV of this program's on average (1.0% of their mean size), and 0.04 eV at worst."], "search": "The learned potential PET-MAD relaxed 112 starts, and then 96 changes to the lowest. The starts brought the free molecule down onto the layer or into a hole in it, or took its poses from the clean face, so a lower form may lie behind a barrier. Some were set aside, as it bonded to a spectator (38 starts); one of the slab's atoms left its site (24 starts); it broke up (2 starts). Another learned potential relaxed the lowest again. DFT relaxed 6 of the proposed structures. The given state is from one that was taken from the path of a step.", "reaction": "WO2Cl2(g) → WO2Cl2*", "its_energy_eV": {"covered": {"rev-vdW-DF2": -1.11, "r²SCAN+rVV10": -1.93, "optB88-vdW": -1.24, "RPBE": 0.86, "range": "2.79 eV, 217% of their mean size (0.82 eV without RPBE)", "signs": "differ, but only by RPBE's"}, "clean": {"rev-vdW-DF2": -2.94, "r²SCAN+rVV10": -3.32, "optB88-vdW": -2.98, "RPBE": -1.45}}, "rise_from_the_clean_face_eV": {"rev-vdW-DF2": 1.83, "r²SCAN+rVV10": 1.39, "optB88-vdW": 1.74, "RPBE": 2.31, "range": "0.92 eV, 51% of their mean size (0.44 eV without RPBE)", "signs": "agree"}, "entrance": "PET-MAD pressed the molecule through the layer onto the slab and lifted it off in several ways, and DFT relaxed only the highest point of the lowest one or two, with the height of its centre held and springs that keep its bonds from stretching far, which can raise it. A point whose layer then moved by over 0.8 Å is passed over, so the easiest way in may be lower. It lay 2.8 Å from the slab, and at 4.55 eV against the free molecule in rev-vdW-DF2. It was still 1.2 Å above the layer there, so that energy probably comes from bending the molecule or rearranging the layer, which weren't told apart. It may be a real cost of getting ready to bind, or may be the search's. The layer moved by up to 0.3 Å in that relaxation, so a point further in may lie higher.", "in_rev-vdW-DF2": {"bonded": "W to 4 Si and 1 W; Cl to 1 Si; O to 1 Si (×2)", "bonded_on_the_clean_face": "W to 3 Si and 1 W; O to 1 Si (×2)", "bonds_to_the_slab_Å": {"W1–Si(s)": [2.61, 2.71, 2.76, 3.15], "W1–W(s)": [2.68], "Cl3–Si(s)": [2.11], "O4–Si(s)": [1.68], "O5–Si(s)": [1.69]}, "own_bonds_Å": {"W1–Cl2": 2.36, "W1–Cl3": 2.68, "W1–O4": 1.88, "W1–O5": 1.88}, "bader_charge_e": -1.92, "bader_charges_e": {"W1": 1.73, "Cl2": -0.51, "Cl3": -0.64, "O4": -1.25, "O5": -1.26}, "work_function_eV": {"the_layer_alone": 5.66, "with_it": 5.82}, "to_the_nearest_spectators_Å": ["O5–O(l) 2.53", "O4–O(l) 2.59", "O4–O(l) 2.68"], "structure_Å": "W1 0.00 0.00 0.88; Cl2 1.79 1.31 1.69; Cl3 1.44 -1.88 2.13; O4 -1.06 1.46 1.42; O5 -1.13 -1.35 1.53; W(s) -0.91 -0.04 -1.63; Si(s) -2.11 1.51 0.11; Si(s) 2.51 -1.82 0.31; Si(s) -2.05 -1.70 0.16; Si(s) 1.58 -0.07 -1.19; O(l) -3.56 -1.48 0.80; O(l) -3.58 1.38 0.87; O(l) -2.00 3.06 -0.50"}, "doubts": ["Some of these results are doubtful; see the notes after them."], "notes_on_the_results": {"doubts": ["WO2Cl2*, with the layer, moves an atom of the slab by about 1.97 Å, so it doesn't simply lie on the face as that was cut.", "In rev-vdW-DF2 4 of 6 starts of WO2Cl2* didn't stay as they were. The lowest of those bonded to a spectator, or changed or pushed off one, 0.07 eV below the given state, which may be short-lived.", "On PET-MAD 12 of 112 starts of WO2Cl2* broke up, so it may split where it reaches the slab, as most of those starts put it in a ready hole in the layer. Its state is only the lowest that stayed whole.", "On PET-MAD 13 of 112 starts of WO2Cl2* on the clean face broke up, so it may split as it lands. Its state is only the lowest that stayed whole."]}, "run_times": ["a search for a fragment's layers with the learned potential PET-MAD (113 atoms): 4,256 s on 16 vCPUs (AMD EPYC).", "anneals by molecular dynamics, and relaxations with a learned potential, and not DFT (99 atoms): 131 s on one shared H100.", "relaxations with a learned potential, and not DFT, 2 runs (99 to 104 atoms): 2 s each on one shared H100.", "rev-vdW-DF2 relaxation of a slab in our DFT code, 9 runs (99 to 104 atoms): 67 to 554 s each on 16 vCPUs (AMD EPYC, Intel Xeon).", "rev-vdW-DF2 single point on a slab in our DFT code, with a search for lower electronic states, 5 runs (99 to 104 atoms): 46 to 852 s each on 16 vCPUs (AMD EPYC, Intel Xeon).", "a search for a fragment's poses with the learned potential PET-MAD (89 atoms): 1,208 s on 16 vCPUs (AMD EPYC).", "a search for a fragment's poses among spectators with the learned potential PET-MAD (104 atoms): 1,549 s on 16 vCPUs (AMD EPYC).", "r²SCAN+rVV10 single point on a slab in our DFT code, with a search for lower electronic states, 3 runs (99 to 104 atoms): 189 to 340 s each on 16 vCPUs (Intel Xeon).", "optB88-vdW single point on a slab in our DFT code, with a search for lower electronic states, 3 runs (99 to 104 atoms): 38 to 143 s each on 16 vCPUs (AMD EPYC, Intel Xeon).", "RPBE single point on a slab in our DFT code, with a search for lower electronic states, 3 runs (99 to 104 atoms): 34 to 38 s each on 16 vCPUs (AMD EPYC).", "rev-vdW-DF2 force constants of an adsorbate by finite differences in our DFT code (104 atoms): 1,066 s on 16 vCPUs (Intel Xeon).", "rev-vdW-DF2 relaxation with a molecule's height held in our DFT code, with the learned potential PET-MAD choosing the steps (104 atoms): 410 s on 16 vCPUs (Intel Xeon)."]}